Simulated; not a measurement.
{"formula": "KSb(PO4)2", "space_group": "R-3", "property": "elastic stiffness", "method": {"name": "r²SCAN, from the stresses under strains of about 1% with the atoms relaxed, at 0 K", "program": "dft", "known_error": "In our tests of r²SCAN on semiconductors and insulators without moments, the bulk modulus was typically 6% from the measured one (167 crystals), and the shear modulus 4%, mostly too high (57)."}, "notes": ["The constants are the independent ones, in Voigt's notation, with x along a and y in the plane of a and b.", "The first three moduli are a polycrystal's, as Hill's means of Reuss's and Voigt's bounds, and they give the sound speeds and the Debye temperature. The hydrostatic bulk modulus is a single crystal's, in the limit of zero pressure. The minimum conductivity is Cahill's estimate of what vibrations alone would carry in the same solid fully disordered, at high temperature, and isn't the crystal's.", "An elastically stable crystal can still have unstable vibrations.", "The values leave out spin–orbit coupling.", "The remaining notes are on the crystal's structure and ground state.", "The gap in r²SCAN is typically 20 to 30% too narrow, by our tests."], "caution": "Some of these results are doubtful; see the notes after them.", "values": {"bulk_modulus_GPa": 28.9, "shear_modulus_GPa": 29.3, "young_modulus_GPa": 65.8, "poisson_ratio": 0.12, "elastically_stable": true, "elastic_constants_GPa": {"C11": 115, "C12": 5.8, "C13": 12.6, "C33": 25.3, "C44": 22.3, "C14": 6.5, "C15": 1.1}, "density_g_per_cm3": 3.47, "hydrostatic_bulk_modulus_GPa": 22.6, "bulk_modulus_bounds_GPa": [22.6, 35.2], "shear_modulus_bounds_GPa": [24.0, 34.7], "universal_anisotropy_index": 2.8, "bulk_over_shear_modulus": 0.98, "young_moduli_along_x_y_z_GPa": [106, 106, 22.7], "linear_compressibilities_along_x_y_z_per_TPa": [4.65, 4.65, 34.9], "longitudinal_sound_speed_km_per_s": 4.43, "transverse_sound_speed_km_per_s": 2.91, "mean_sound_speed_km_per_s": 3.19, "debye_temperature_K": 394, "minimum_lattice_thermal_conductivity_W_per_m_K": 0.98}, "structure": {"cell": {"a": 4.784, "c": 25.423}, "sites": [["K", "3a", 0, 0, 0], ["Sb", "3b", 0, 0, 0.5], ["P", "6c", 0, 0, 0.2355], ["O", "6c", 0, 0, 0.2936], ["O", "18f", 0.017, 0.3787, 0.8792]], "relaxed_in": "r²SCAN", "starting_structure": "a calculated one from the Materials Project"}, "ground_state": {"method": "r²SCAN", "program": "dft", "energy_above_hull_meV_per_atom": 0, "magnetic_order": "none"}, "notes_on_the_results": {"notes": ["The crystal is so anisotropic that its polycrystal's moduli are only a rough guide."]}, "run_times": {"this_property": ["r²SCAN relaxation in a fixed cell for the elastic constants, 5 runs (12 atoms, 108 k-points): from 7 s (2 steps) to 15 s (5 steps) on 16 vCPUs (AMD EPYC), summing to 61 s."]}}